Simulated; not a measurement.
{"formula": "TiB2", "space_group": "P6/mmm", "property": "the elastic constants, and the bulk, shear and Young's moduli", "method": {"name": "small strains, starting from the crystal as relaxed in r²SCAN", "program": "our DFT code", "run_in": "r²SCAN", "as_run": ["Our DFT code strained the relaxed crystal, in r²SCAN."], "in_general": "The cell is strained slightly along each independent direction, its atoms are relaxed, and the elastic constants are read from the stresses, in the ground state's own method and magnetic order. The moduli are Hill's means for a dense polycrystal at 0 K. They say how a perfect crystal gives at first, and nothing of when it yields or breaks. Our DFT code, VASP or ABINIT gives the forces and stresses, and our own scripts fit the constants to them. Outside our DFT code they also relax the atoms, and they correct VASP's stress for its cutoff."}, "notes": ["Our DFT code strained the relaxed crystal, in r²SCAN."], "values": {"bulk_modulus_in_GPa": 261, "shear_modulus_in_GPa": 266, "Young's_modulus_in_GPa": 596}, "structure": {"cell": {"a": 3.025, "c": 3.222}, "sites": [["Ti", "1a", 0, 0, 0], ["B", "2d", "1/3", "2/3", 0.5]], "relaxed_in": "r²SCAN", "starting_structure": "a measured one from the Crystallography Open Database"}, "notes_on_the_results": {"notes": ["Elastic constants in GPa (atoms relaxed under strains of about 2%, x along a and y in the plane of a and b): C₁₁ = 676, C₁₂ = 66.8, C₁₃ = 106, C₃₃ = 463, C₄₄ = 266.", "A polycrystal, by Hill's mean: bulk modulus 261 GPa, shear modulus 266 GPa, Young's modulus 596 GPa, Poisson's ratio 0.12."]}, "run_times": {"this_calculation": ["Our DFT code, r²SCAN relaxation in a fixed cell for the elastic constants, 4 runs (3 atoms, 13,248 k-points): from 2 s (1 step) to 73 s (3 steps) on 16 vCPUs, summing to 2.5 min."]}}